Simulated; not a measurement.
{"formula": "Ba2Mg4Zn3Ga", "space_group": "P-4m2", "property": "electric field gradients and quadrupole couplings", "method": {"name": "r²SCAN", "program": "dft", "known_error": "In our tests on 74 crystals, none a known magnet or with a U, 83 quadrupole couplings lay typically 10% from the measured ones, but small ones can be far off, and in four salts with nearly degenerate d orbitals Fe's Mössbauer splittings were mostly 1.6 to 3 times too large."}, "notes": ["The gradients are for atoms at rest. Vzz is the tensor's principal value of largest size. A coupling is the size of eQVzz/h, for the isotope's tabulated quadrupole moment Q (Stone, IAEA, INDC(NDS)-0833, 2021). A site's number counts its element's sites in the structure's order.", "The gradients are those of the magnetic state, whose order, uneven filling of the orbitals or slight distortion can give a site a gradient or an asymmetry that the structure's symmetry forbids. Where it makes a site's atoms differ, the largest is given. An NQR line leaves out the hyperfine field of that order, which would split it.", "The remaining notes are on the crystal's structure and ground state.", "r²SCAN can give a metal moments that are too large, or that the real one lacks, and can choose the wrong order."], "caution": "Some of these results are doubtful; see the notes after them.", "structure": {"cell": {"a": 4.905, "c": 10.939}, "sites": [["Ba", "2g", 0, 0.5, 0.2632], ["Mg", "1a", 0, 0, 0], ["Mg", "1b", 0.5, 0.5, 0], ["Mg", "2g", 0, 0.5, 0.6243], ["Zn", "1c", 0.5, 0.5, 0.5], ["Zn", "2g", 0, 0.5, 0.8784], ["Ga", "1d", 0, 0, 0.5]], "relaxed_in": "r²SCAN", "starting_structure": "a calculated one from the Alexandria database"}, "values": {"sites": {"Ba": {"Vzz_1e21_V_per_m2": -1.14, "asymmetry": 0.55, "isotope": "137Ba", "quadrupole_coupling_size_MHz": 6.49, "highest_NQR_line_MHz": 3.4}, "Mg1": {"Vzz_1e21_V_per_m2": 1.43, "asymmetry": 0.0, "isotope": "25Mg", "quadrupole_coupling_size_MHz": 6.89, "highest_NQR_line_MHz": 2.07}, "Mg2": {"Vzz_1e21_V_per_m2": 1.34, "asymmetry": 0.0, "isotope": "25Mg", "quadrupole_coupling_size_MHz": 6.45, "highest_NQR_line_MHz": 1.93}, "Mg3": {"Vzz_1e21_V_per_m2": -0.59, "asymmetry": 0.65, "isotope": "25Mg", "quadrupole_coupling_size_MHz": 2.84, "highest_NQR_line_MHz": 0.795}, "Zn1": {"Vzz_1e21_V_per_m2": null}, "Zn2": {"Vzz_1e21_V_per_m2": -0.83, "asymmetry": 0.69, "isotope": "67Zn", "quadrupole_coupling_size_MHz": 2.44, "highest_NQR_line_MHz": 0.68}, "Ga": {"Vzz_1e21_V_per_m2": -6.11, "asymmetry": 0.0, "Vzz_axis": "along c", "isotope": "69Ga", "quadrupole_coupling_size_MHz": 25.3, "highest_NQR_line_MHz": 12.6}}}, "ground_state": {"method": "r²SCAN", "program": "dft", "energy_above_hull_meV_per_atom": 83, "magnetic_order": "ferromagnetic", "kind_of_order_is_decided_in_this_method": false}, "notes_on_the_results": {"notes": ["In 10²¹ V/m², Vzz comes out as +0.07 (asymmetry 0.00) at Zn1. That isn't given as a value, since it changes much with the k-points.", "By Löwdin's projections, Ga's p orbital along the axis of Vzz holds 1.09 electrons, and the two across it 1.02 each on average. These counts move charge from anions to cations, so they compare only between sites with like neighbours, and to about 0.03 electron. In our tests an imbalance of under 0.2 electron followed the gradient poorly.", "At Ba, Mg1, Mg2, Mg3 and Zn2, a coarser mesh of k-points may change the gradient by up to a quarter, or by 0.04 × 10²¹ V/m² where it is small.", "The remaining notes are on the crystal's structure and ground state.", "The magnetic order is undecided, since no order with opposed spins was tried."]}, "run_times": {"this_property": ["r²SCAN single point with electric field gradients, 2 runs (10 atoms, spin-polarised): 61 s (648 k-points) and 1.8 min (1,440 k-points) on 16 vCPUs (AMD EPYC).", "r²SCAN single point (10 atoms, 384 k-points, spin-polarised): 55 s on 16 vCPUs (AMD EPYC).", "Together these used 59 vCPU-minutes."]}}